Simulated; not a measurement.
{"formula": "Ag2PbMgCl6", "space_group": "R3", "property": "effective masses", "method": {"name": "r²SCAN+rVV10 without spin–orbit coupling or phonons, as the bare bands' conductivity masses, averaged over each edge's carriers at 300 K", "program": "The DFT code and BoltzTraP2 26.3.1", "known_error": "Without spin–orbit coupling, masses in compounds of Tl, Pb, Bi, Po or At can be far off, and in our tests on two lead chalcogenides were about four times the measured ones or more."}, "notes": ["A carrier's mass is the harmonic mean over directions.", "The distance to the next band is the least at one k-point, among the states within 0.1 eV of the edge.", "Spin–orbit coupling on its heavy atoms can change the masses markedly.", "Coordinates of k are in the reciprocal axes of the conventional cell.", "The remaining notes are on the crystal's structure and ground state.", "r²SCAN+rVV10 puts Cu's and Ag's filled d levels too high, so such a compound's gap is typically 1 to 2 eV too narrow, and can close.", "With spin–orbit coupling a gap in r²SCAN+rVV10 is usually too narrow, so it needn't be nearer the real one than the gap without."], "values": {"electron_mass_mₑ": 1.2, "electron_masses_by_direction_mₑ": {"in the ab plane": 0.82, "along c": 10}, "electron_density_of_states_mass_mₑ": 2.2, "effective_density_of_conduction_states_at_300_K_per_cm3": 8e+19, "conduction_bottom_at": "near k = (0, 0, 0.5)", "distance_to_the_next_conduction_band_eV": 0.4, "hole_mass_mₑ": 2.3, "hole_masses_by_direction_mₑ": {"in the ab plane": 2.5, "along c": 1.9}, "hole_density_of_states_mass_mₑ": 7.5, "effective_density_of_valence_states_at_300_K_per_cm3": 5.2e+20, "valence_top_at": "zone-boundary point k = (0, 0.5, 1)", "distance_to_the_next_valence_band_eV": 0.0}, "structure": {"cell": {"a": 6.81, "c": 18.288}, "sites": [["Ag", "3a", 0, 0, 0], ["Ag", "3a", 0, 0, 0.4833], ["Pb", "3a", 0, 0, 0.1943], ["Mg", "3a", 0, 0, 0.6866], ["Cl", "9b", 0.013, 0.7155, 0.6011], ["Cl", "9b", 0.0162, 0.3636, 0.4261]], "relaxed_in": "r²SCAN+rVV10", "starting_structure": "a calculated one from the Alexandria database"}, "ground_state": {"method": "r²SCAN+rVV10", "program": "dft", "energy_above_hull_meV_per_atom": 50, "magnetic_order": "none"}, "run_times": {"this_property": ["r²SCAN+rVV10 single point with band energies, 2 runs (10 atoms, 50 k-points): 10 s (bands at 1 k-point) and 14 s (bands at 40 k-points) on 4 vCPUs (Intel Xeon).", "r²SCAN+rVV10 single point with band energies, 4 runs (10 atoms, 50 k-points): from 8 s (bands at 289 k-points) to 21 s (bands at 320 k-points) on 16 vCPUs, summing to 55 s.", "BoltzTraP2, band interpolation and Boltzmann transport (10 atoms, 5 bands, 559 irreducible k-points): 5 s on 4 vCPUs (AMD EPYC).", "Together these used 17 vCPU-minutes."]}}